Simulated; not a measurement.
{"material": "Two layers of MgBr₂, antiparallel", "series": ["One layer on MgBr₂, antiparallel, on a common lattice: the upper layer changes", "MgBr₂ on one layer, antiparallel, on a common lattice: the lower layer changes", "Bilayers of one compound, octahedral (T), in which one layer is the mirror image of the other: the compound changes"], "method": "Plane-wave PAW DFT in VASP, with static nuclei and a dipole correction, for a free-standing stack. It's relaxed in r²SCAN+rVV10 at 380 eV and 12×12 k-points, and again in each of rev-vdW-DF2, optB86b-vdW and LDA, on that method's own lattice. The lattice is the lone layer's. HSE06-D3(BJ) gives single points on the r²SCAN+rVV10 structures, at 350 eV and 9×9 k-points. Levels are generalised Kohn–Sham ones, on the mesh and the lines of symmetry, or for HSE06 on its mesh and at the main method's edges and valleys. Spin–orbit coupling is left out unless it's named, and starts with spin were tried in r²SCAN+rVV10. Each layer's type of structure is assumed, and it may never have been made in that form. The whole upper layer is shifted along the cell's long diagonal, and at each shift only its mean place in the plane is held. Each stacking keeps its symmetry, which in the hollows is threefold. Barriers and stresses are read from a Fourier series through those energies and slopes. Real bilayers switch by moving their walls, so the barrier gives no coercive field. The FFT grids are set by hand, so that compared runs share them, and VASP warns wherever one is under its accurate size.", "definitions": "In the eclipsed stacking the facing anions lie over each other, and the hollow ones are a third and two thirds of the cell's long diagonal from it. A stacking's letters are its planes' sites from the bottom, with capitals for the anions and a space between layers. Two layers are parallel if the sites run the same way from the first plane of each to its second. The binding energy is against the layers alone on the same lattice, per area of one interface, and a spacing is between the facing planes of atoms. The potential's step is the electrostatic potential in the vacuum above less that below, and so is positive where the dipole points up. An electron's vacuum level is that much higher below than above. The polarisation is the dipole per area, which is ε₀ times the step. The moved electrons are those that cross the middle of a gap as the layers are put together.", "known_errors": ["Against measurements, r²SCAN+rVV10's mean absolute error, as a share of their mean, is 16% for the steps of BN's and four dichalcogenides' parallel stacks of 2 to 6 layers (chiefly Wang et al., arXiv:2108.07659, and Cao et al., arXiv:2407.20303; 14 values, mostly too low; 18% in changes between like cases, with 13 of 16 the right way; mark met); 2.8% for a BN bilayer's steps up to 1.7 GPa (arXiv:2609.30491; 5 values, mostly too high; 13% in changes between like cases, with 10 of 10 the right way; mark met); 6% for the splittings at K between the layers of WSe₂ (2 values; 36% in changes between like cases, with 1 of 1 the right way; mark met); 7% for bilayers' shear modes (10 values, mostly too low; 29% in changes between like cases, with 4 of 4 the right way; mark met); 6% for their breathing modes (7 values, mostly too low; 48% in changes between like cases, with 5 of 5 the right way; mark met); 51% for a shear wall's width in WS₂ (Weston et al., arXiv:1911.12664, who don't define it; 1 value, too high; mark missed); 0.3% for hexagonal layers' lattice constants, against their bulk crystals' (11 values, mostly too high; 2.2% in changes between like cases, with 53 of 53 the right way; mark met); 1.6% for the distances between layers' middles, against their bulk crystals' (13 values, mostly too high; 3.4% in changes between like cases, with 67 of 67 the right way; mark met). The marks are our own, and were set beforehand.", "Barriers and binding energies weren't checked against measurements. In an early sample of these bilayers, the bridge's energy differs from the RPA's by 6% (40 cases, and 30% at worst) in r²SCAN+rVV10, and by 77% (40 cases, mostly above, and 124% at worst) in HSE06-D3(BJ). Neither the RPA nor HSE06-D3(BJ) has its own spacings, on which that energy depends steeply.", "The LDA has no long-range dispersion. Its binding energies in an early sample of bilayers differ from r²SCAN+rVV10's by 34% (144 cases, mostly below, and 50% at worst).", "In an early sample, Quantum ESPRESSO differs from VASP by 7% (47 cases, mostly below, and at worst −9.9 against +1.9 mV) in the step, and 11% (56 cases, mostly below, and 18% at worst) in the bridge's energy. Each such percentage is the sum of the differences' sizes over the sum of the values'. A later case can differ by more than the sample's worst.", "A Janus layer's own step differs between the codes through Quantum ESPRESSO's potentials, which were made for PBE. In one MoSSe layer its step is 11% under VASP's with PseudoDojo's and 5% over with SG15's, while harder potentials move VASP's by under 2%.", "Band edges and gaps weren't checked against measurements. These methods' gaps, HSE06's included, are usually under a free layer's quasiparticle gap."], "layers_from_the_bottom": [{"layer": "MgBr₂", "structure": "octahedral (T)", "r²SCAN+rVV10": {"own_lattice_constant_A": 3.821, "strain_percent": 0.0, "size_of_its_own_step_V": 0.0}}], "symmetry": "The two hollow stackings are each other's mirror images, with the same energy and opposite dipoles. So only the first is listed, and the bridge and the eclipsed stacking have no vertical dipole.", "lattice_constant_A": {"r²SCAN+rVV10": 3.821, "rev-vdW-DF2": 3.833, "optB86b-vdW": 3.826, "LDA": 3.756}, "binding_energy_in_the_lower_hollow_meV_per_A2": {"r²SCAN+rVV10": 11.0, "LDA": 6.95}, "stackings": {"first hollow": {"sites": "AbC AcB", "spacing_A": {"r²SCAN+rVV10": 3.302, "rev-vdW-DF2": 3.261, "optB86b-vdW": 3.257, "LDA": 3.138}, "potential's_step_mV": {"r²SCAN+rVV10": -4.8, "rev-vdW-DF2": -1.8, "optB86b-vdW": -2.2, "LDA": 0.3, "HSE06-D3(BJ)": -4.3}, "upward_force_left_on_the_upper_layer_eV_per_A_per_cell": {"HSE06-D3(BJ)": -0.043}, "electrons_moved_up_1e12_per_cm2": {"r²SCAN+rVV10": [0.04]}, "rise_of_the_mean_potential_at_the_atoms_between_the_layers_mV": {"r²SCAN+rVV10": -4.3, "rev-vdW-DF2": -1.6, "rev-vdW-DF2 with spin–orbit coupling": -1.6, "optB86b-vdW": -1.9, "LDA": -0.4, "HSE06": -3.9}, "shear_mode_of_rigid_layers_per_cm": {"r²SCAN+rVV10": 14.3, "rev-vdW-DF2": 14.4, "optB86b-vdW": 14.7, "LDA": 14.9}, "breathing_mode_of_rigid_layers_per_cm": {"r²SCAN+rVV10": 30.6, "rev-vdW-DF2": 31.2, "optB86b-vdW": 31.8, "LDA": 31.8}, "note_on_the_edges": "In r²SCAN+rVV10 the conduction edge is a shallow state at Γ, which may reach far into the vacuum and so depend on its width.", "gap_eV": {"r²SCAN+rVV10": 5.522, "rev-vdW-DF2": 4.543, "rev-vdW-DF2 with spin–orbit coupling": 4.364, "optB86b-vdW": 4.61, "LDA": 4.589, "HSE06": 5.917}, "valence_and_conduction_edges_against_the_vacuum_above_eV": {"r²SCAN+rVV10": [-7.724, -2.201], "rev-vdW-DF2": [-7.488, -2.945], "rev-vdW-DF2 with spin–orbit coupling": [-7.308, -2.944], "optB86b-vdW": [-7.444, -2.834], "LDA": [-7.419, -2.83], "HSE06": [-8.163, -2.246]}, "their_places": {"r²SCAN+rVV10": ["Γ, with 45% and 55% on the layers from the bottom", "Γ, with 51% and 49% on the layers from the bottom"], "rev-vdW-DF2 with spin–orbit coupling": ["Γ, with 48% and 52% on the layers from the bottom", "Γ, with 50% and 50% on the layers from the bottom"], "HSE06": ["Γ, with 46% and 54% on the layers from the bottom", "Γ, with 51% and 49% on the layers from the bottom"]}}, "bridge": {"sites": "midway between the hollows", "energy_over_the_first_hollow_meV_per_cell": {"r²SCAN+rVV10": 10.78, "LDA": 10.23, "HSE06-D3(BJ)": 13.61}, "spacing_A": {"r²SCAN+rVV10": 3.412, "LDA": 3.259}, "upward_force_left_on_the_upper_layer_eV_per_A_per_cell": {"HSE06-D3(BJ)": -0.043}}, "eclipsed": {"sites": "AbC CbA", "energy_over_the_first_hollow_meV_per_cell": {"r²SCAN+rVV10": 50.86, "LDA": 41.39, "HSE06-D3(BJ)": 67.19}, "spacing_A": {"r²SCAN+rVV10": 3.904, "rev-vdW-DF2": 3.825, "optB86b-vdW": 3.81, "LDA": 3.756}, "upward_force_left_on_the_upper_layer_eV_per_A_per_cell": {"HSE06-D3(BJ)": -0.044}}}, "sliding_between_the_hollows": {"change_in_the_step_from_the_first_to_the_second_mV": {"r²SCAN+rVV10": 9.6, "rev-vdW-DF2": 3.5, "optB86b-vdW": 4.3, "LDA": -0.6, "HSE06-D3(BJ)": 8.6}, "half_the_change_in_polarisation_pC_per_m": {"r²SCAN+rVV10": 0.043, "rev-vdW-DF2": 0.016, "optB86b-vdW": 0.019, "LDA": 0.003, "HSE06-D3(BJ)": 0.038}, "methods_agree_on_that_change's_sign": "too small to tell in some", "barrier_from_the_lower_hollow_meV_per_cell": {"r²SCAN+rVV10": 10.78, "LDA": 10.23}, "barrier_from_the_lower_hollow_meV_per_A2": {"r²SCAN+rVV10": 0.853, "LDA": 0.838}, "largest_shear_stress_out_of_the_lower_hollow_MPa": {"r²SCAN+rVV10": 197.0, "LDA": 198.0}}, "lone_wall_between_opposite_domains": {"model": "These are worked out from each method's sliding curve and the layer's stiffness, by the continuum Frenkel–Kontorova model of two flat sheets that share the strain, and not from a cell with a wall in it. A shear wall runs along the slip, and a tensile one across it. The width is the slip over its steepest gradient.", "layer's_C11_and_C12_N_per_m": {"r²SCAN+rVV10": [40.3, 10.3], "rev-vdW-DF2": [36.8, 9.2], "optB86b-vdW": [37.4, 9.3], "LDA": [38.9, 9.8]}, "shear_wall's_energy_eV_per_nm": {"r²SCAN+rVV10": 0.419, "rev-vdW-DF2": 0.4, "optB86b-vdW": 0.411, "LDA": 0.405}, "shear_wall's_width_nm": {"r²SCAN+rVV10": 3.65, "rev-vdW-DF2": 3.54, "optB86b-vdW": 3.49, "LDA": 3.57}, "tensile_wall's_energy_eV_per_nm": {"r²SCAN+rVV10": 0.687, "rev-vdW-DF2": 0.653, "optB86b-vdW": 0.67, "LDA": 0.663}, "tensile_wall's_width_nm": {"r²SCAN+rVV10": 5.99, "rev-vdW-DF2": 5.77, "optB86b-vdW": 5.69, "LDA": 5.84}}, "r²SCAN+rVV10_along_the_long_diagonal": {"shift_from_the_eclipsed_stacking_A": [0.0, 1.103, 2.206, 2.757, 3.309], "energy_meV_per_cell": [50.86, 32.29, 0.0, 6.25, 10.78], "spacing_A": [3.904, 3.639, 3.302, 3.354, 3.412], "potential's_step_mV": [0.0, -0.7, -4.8, -2.6, 0.0]}, "r²SCAN+rVV10_structure_in_the_first_hollow": {"cell_A": [[3.3088, -1.9103, 0.0], [3.3088, 1.9103, 0.0], [0.0, 0.0, 24.0]], "fractional_positions": {"Br": "0.0000 0.0000 0.3062; 0.6667 0.6667 0.4312; 0.0000 0.0000 0.5688; 0.3333 0.3333 0.6938", "Mg": "0.3333 0.3333 0.3687; 0.6667 0.6667 0.6313"}}, "run_times": ["r²SCAN+rVV10 relaxation in VASP, 7 runs (3 to 6 atoms): 42 to 216 s each on 8 vCPUs (AMD EPYC, Intel Xeon).", "r²SCAN+rVV10 relaxation in VASP, 4 runs (6 atoms): 145 to 395 s each on 16 vCPUs (AMD EPYC).", "r²SCAN+rVV10 single point and bands in VASP (6 atoms): 74 s on 16 vCPUs (AMD EPYC).", "r²SCAN+rVV10 single points in VASP (6 atoms): 240 s on 8 vCPUs (AMD EPYC).", "rev-vdW-DF2 relaxation in VASP, 9 runs (3 to 6 atoms): 24 to 168 s each on 8 vCPUs (AMD EPYC, Intel Xeon).", "rev-vdW-DF2 single point and bands in VASP (6 atoms): 47 s on 8 vCPUs (AMD EPYC).", "rev-vdW-DF2 single point and bands with spin–orbit coupling in VASP (6 atoms): 137 s on 16 vCPUs (AMD EPYC).", "rev-vdW-DF2 single points in VASP (6 atoms): 160 s on 8 vCPUs (AMD EPYC).", "optB86b-vdW relaxation in VASP, 9 runs (3 to 6 atoms): 30 to 189 s each on 8 vCPUs (AMD EPYC, Intel Xeon).", "optB86b-vdW single point and bands in VASP (6 atoms): 99 s on 8 vCPUs (AMD EPYC).", "optB86b-vdW single points in VASP (6 atoms): 152 s on 8 vCPUs (AMD EPYC).", "LDA relaxation in VASP, 9 runs (3 to 6 atoms): 27 to 177 s each on 8 vCPUs (AMD EPYC).", "LDA single point and bands in VASP (6 atoms): 83 s on 8 vCPUs (AMD EPYC).", "LDA single points in VASP (6 atoms): 120 s on 8 vCPUs (AMD EPYC).", "HSE06-D3(BJ) single point in VASP, 3 runs (6 atoms): 347 to 699 s each on 32 vCPUs (AMD EPYC).", "r²SCAN+rVV10 single points with spin in VASP (6 atoms): 455 s on 8 vCPUs (AMD EPYC).", "r²SCAN+rVV10 single points of the layers, together and alone, in VASP (6 atoms): 155 s on 8 vCPUs (AMD EPYC)."]}